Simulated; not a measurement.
{"step": "Ru(cymene)(tmm)* → Ru(tmm)* + cymene*", "covered_by": "tmm*, 3 in the cell, or 1.9 a nm²", "abbreviations": {"tmm": "trimethylenemethane, C4H6", "cymene": "p-cymene, C10H14"}, "face": "Ru(0001)", "about": "Part of a network of reactions for the thermal atomic layer deposition of Ru on itself. The slab was cut from the crystal at rev-vdW-DF2's lattice (a = 2.711, c = 4.276 Å), and is 6.4 Å thick, with its lowest 50% of atoms held. In rev-vdW-DF2's tests of this slab with Cl, CO and an adatom, a finer k-mesh than the energies' moved an energy of adsorption by up to 0.01 eV (0.5%), a wider cell (where the site was the same) by 0.01 eV (0.6%), and more held layers by 0.07 eV (3.3%), where the percentages are of those energies' mean size.", "method": "Plane-wave PAW DFT in our DFT code. rev-vdW-DF2 made the structures and vibrations, from starts that learned potentials proposed, and r²SCAN+rVV10, optB88-vdW and RPBE are single points on those structures. optB88-vdW is close kin to rev-vdW-DF2, so their agreement shows little. RPBE has no dispersion, so it binds large fragments too weakly, to the slab and to each other. A star marks what is adsorbed. Energies are electronic, with no zero-point energy unless they say so. PET-MAD ran with D3 dispersion. The slab is Ru100, with its lowest 50 atoms held, in a cell of 1.59 nm² by 27.5 Å, with a dipole correction. Its k-mesh is 2×2 shifted for structures and 3×3 shifted for energies, which are extrapolated from a Gaussian smearing of 0.2 eV. Each energy had a search for lower electronic states. rev-vdW-DF2's also tested for a magnet, and the other methods have spin only where it found one. In a bond or a structure the slab's atoms are marked (s) and the layer's (l), and z is from the slab's highest atom under the layer alone. Atoms count as bonded within 1.22 times the sum of their covalent radii plus 0.1 Å, and hollows of different stacking aren't told apart. Wavenumbers are with the slab held still, so by the reduced mass the stretch of a bond to one of its atoms is too low, by up to about half where that atom is much the lighter. The layer is held still too, so the stretch of a heavy atom's bond to one of its light atoms can be several times too low. The layer's copies are spectators, and whatever the equation names is added to them. Every structure has that same count, which stay whole on the slab but are arranged anew, and its energy is taken against the layer alone, as its own search arranged it, which needn't be the lowest way. What is added can squeeze the spectators into the rest of a small cell, which can cost more than on a wide face at this coverage. Only a metal atom that is added, bare or in a complex, may bond to spectators, and not if one of its ligands is their like. Any other bond to one counts as another species, and so as another step. Whether such a layer would form, or last at a process's temperature, isn't tested here. Each reactant and product is at its lowest found, in a cell of its own with the whole layer. But Ru(cymene)(tmm)* was sought by landing the free molecule, so a lower form may lie behind a barrier. A path may pass through such a form, and the values still count from the given one.", "the_layer_alone_in_rev-vdW-DF2": {"copies_by_their_bonds": {"C to 1 Ru (×3)": 3}}, "search": "The learned potential PET-MAD began 32 scans, tried tops in 32 further arrangements of the spectators, and refined the lowest. DFT tried 2 of its lowest paths, and a lower one may exist. Moves between sites, of the spectators too, are taken to be faster than the step.", "known_errors": ["Against 15 barriers of small molecules on Ru, Rh, Ir and NiAl, derived from measurements (three are those of functionals that match molecular beams, one of them RPBE), the mean absolute error was 0.41 eV (46% of the mean size) in rev-vdW-DF2, 0.50 (55%) in r²SCAN+rVV10, 0.35 (39%) in optB88-vdW and 0.16 (18%) in RPBE. On average rev-vdW-DF2 put the 7 from the gas 0.56 eV (77%) too low, the 5 splittings on the surface 0.29 eV (31%) too low and the 3 recombinations 0.28 eV (22%) too high. In rev-vdW-DF2, 29 differences between them of over 0.2 eV (0.87 on average) were 58% off, and 86% had the right sign. So rev-vdW-DF2 missed our pass mark (0.2 eV and 25%, with differences under 50% off and 85% right in sign). RPBE met it. Trends between faces are barely tested. No measured case had a halogen, a precursor or a large ligand, or was on Mo or a silicide.", "In all 26 whole reactions that were checked against tabulated enthalpies (of metal halides, carbonyls and RuO₄), all four methods put the way from the gaseous precursor to the film too far uphill, by a mean 1.6 to 1.9 eV a molecule (47% to 57% of the mean size). Their spread doesn't show this error, and how it's shared among the steps is unknown.", "That check is of clean faces. Among spectators only two values were checked, water's binding among O on Ru and CO's barrier to burning among O on Rh (with 0.44 of a layer, against the measured 0.5), and the mean absolute error was 0.18 eV (20% of the mean size) in rev-vdW-DF2, 0.33 (37%) in r²SCAN+rVV10, 0.18 (21%) in optB88-vdW and 0.27 (30%) in RPBE. These are too few for a pass.", "A lower arrangement may exist. A fragment that is no step's reactant has seldom had such a start.", "Of 161 random states and tops on covered faces, a search twice as long from another seed found one lower by over 0.1 eV for 29 (18%), by 1.12 eV at most, and only a higher one for 25. It found one for 1 of the 2 that had none.", "In 14 random cases with no spin in the narrower cells, VASP's r²SCAN+rVV10 gave the saddles' heights over their two ends within 0.008 eV of this program's on average (1.0% of their mean size), and 0.04 eV at worst."], "outcome": "The top is a saddle that was converged on DFT's forces, with a negative curvature along its mode. DFT relaxations from its two sides gave the structures before and after it. Those could stop at 0.05 eV/Å, so either may be a shelf and no true minimum. It's the highest point of a path of several stages, not all of which DFT followed. The reactants are still whole on both sides of this saddle, so it only changes how they're bound. ", "top_above_the_reactants_eV": {"covered": {"rev-vdW-DF2": 1.44, "r²SCAN+rVV10": 1.38, "optB88-vdW": 1.34, "RPBE": 1.92, "range": "0.58 eV, 38% of their mean size (0.10 eV without RPBE)"}, "clean": {"rev-vdW-DF2": 0.88, "r²SCAN+rVV10": 0.87, "optB88-vdW": 0.88, "RPBE": 0.69}}, "top_above_the_free_molecule_eV": {"covered": {"rev-vdW-DF2": 0.45, "r²SCAN+rVV10": 0.19, "optB88-vdW": 0.05, "RPBE": 2.56, "range": "2.51 eV, 309% of their mean size (0.40 eV without RPBE)", "signs": "agree"}, "clean": {"rev-vdW-DF2": -0.92, "r²SCAN+rVV10": -1.41, "optB88-vdW": -0.85, "RPBE": 1.73}}, "rise_of_the_top_from_the_clean_face_eV": {"rev-vdW-DF2": 1.37, "r²SCAN+rVV10": 1.61, "optB88-vdW": 0.9, "RPBE": 0.84, "range": "0.77 eV, 65% of their mean size (0.71 eV without RPBE)", "signs": "agree"}, "rates": {"about": "By transition-state theory, at kT/h over the highest in free energy of the top and the two sides, with no tunnelling, diffusion or count of equivalent paths. Where two fragments meet, a constant is per site, and is to be multiplied by both coverages. The adsorbate's atoms vibrate harmonically on a rigid slab, with imaginary modes and those under 50 cm⁻¹ raised to that, which understates the entropy of what is loosely bound. They leave out the layer's own vibrations and the entropy of its arrangements. The products apart have no energy here, so no rise to them is counted.", "°C": [200, 300, 400], "forward": {"rev-vdW-DF2_zero_point_change_to_the_top_eV": -0.05, "rev-vdW-DF2_prefactor_over_the_top_at_300_°C_per_s": "1.6e+13", "log10_rate_constant_per_s": {"rev-vdW-DF2": [-1.6, 1.1, 2.9], "r²SCAN+rVV10": [-1.0, 1.5, 3.3], "optB88-vdW": [-0.5, 1.9, 3.6], "RPBE": [-6.7, -3.2, -0.7], "range": [6.2, 5.1, 4.3], "range_without_RPBE": [1.1, 0.8, 0.7]}}, "from_the_gas": {"about": "Of an ideal gas that is trapped at every collision, and then either leaves or takes this step, on 15 sites a nm². It assumes a free way to where the path begins, which may be a ready hole in the layer, so the real chance may be orders of magnitude lower.", "collisions_per_site_and_s_at_10_Pa": [4700.0, 4300.0, 4000.0], "log10_chance_per_collision_if_the_way_in_is_free": {"rev-vdW-DF2": [-9.6, -8.7, -8.0], "r²SCAN+rVV10": [-6.9, -6.5, -6.1], "optB88-vdW": [-5.4, -5.2, -5.0], "RPBE": [-32.2, -27.3, -23.8], "range": [26.8, 22.1, 18.8], "range_without_RPBE": [4.2, 3.5, 3.0]}}}, "in_rev-vdW-DF2": {"apart": {"Ru(cymene)(tmm)*": "no bond to the slab"}, "along_the_path": {"before": {"eV_against_the_top_on_the_structures_mesh": -1.42, "parting_Ru1–C32_Å": 2.21, "bonded": "no bond to the slab"}, "top": {"eV_against_the_top_on_the_structures_mesh": 0.0, "parting_Ru1–C32_Å": 2.25, "bonded": "no bond to the slab"}, "after": {"eV_against_the_top_on_the_structures_mesh": -1.86, "parting_Ru1–C32_Å": 2.35, "bonded": "Ru to 4 Ru; C to 2 Ru; H to 1 Ru"}}, "at_the_top": {"bonds_to_the_slab_Å": "none, and the nearest contact is 2.34 Å", "own_bonds_Å": {"Ru1–C2": 2.18, "Ru1–C5": 2.02, "C2–C5": 1.44, "Ru1–C6": 2.13, "C5–C6": 1.44, "Ru1–C9": 2.12, "C5–C9": 1.45, "C12–C16": 1.5, "C16–C17": 1.4, "C17–C19": 1.41, "Ru1–C21": 2.28, "C19–C21": 1.42, "C21–C22": 1.52, "C22–C24": 1.53, "C22–C28": 1.54, "Ru1–C32": 2.25, "C21–C32": 1.42, "C16–C34": 1.41, "C32–C34": 1.41}, "bader_charge_e": 0.1, "bader_charges_e": {"Ru1": 0.53, "C2": -0.15, "C5": -0.07, "C6": -0.12, "C9": -0.1, "C12": 0.03, "C16": 0.01, "C17": -0.01, "C19": -0.05, "C21": -0.08, "C22": 0.08, "C24": 0.02, "C28": 0.02, "C32": -0.15, "C34": -0.08}, "work_function_eV": {"the_layer_alone": 4.32, "with_it": 3.72}, "wavenumbers_cm-1": "103i 36 40 46 53 54 72 74 80 82 111 129 139 154 187 198 223 242 259 305 323 341 363 377 400 422 436 443 460 509 538 610 670 678 717 729 751 759 779 795 806 846 873 897 902 904 923 925 937 941 968 974 1000 1007 1012 1017 1034 1073 1094 1128 1151 1186 1198 1264 1287 1301 1311 1317 1338 1344 1359 1364 1371 1403 1428 1430 1431 1436 1437 1446 1449 1455 1465 1506 1546 2872 2877 2919 2924 2935 2943 2948 2982 2996 3000 3014 3017 3018 3019 3021 3033 3063 3078 3102 3105", "to_the_nearest_spectators_Å": ["H4–H(l) 2.05", "C32–H(l) 2.61", "Ru1–H(l) 2.77"], "structure_Å": "Ru1 0.00 0.00 3.58; C2 -2.01 -0.43 2.86; H3 -2.50 0.42 2.36; H4 -2.16 -1.39 2.35; C5 -1.85 -0.42 4.28; C6 -1.50 0.88 4.82; H7 -1.22 0.94 5.87; H8 -1.99 1.77 4.42; C9 -0.98 -1.47 4.75; H10 -1.06 -2.46 4.28; H11 -0.68 -1.49 5.80; C12 2.71 -3.35 4.70; H13 3.26 -3.59 5.62; H14 1.77 -3.94 4.71; H15 3.30 -3.69 3.84; C16 2.41 -1.88 4.60; C17 2.12 -1.10 5.72; H18 2.12 -1.55 6.71; C19 1.76 0.25 5.58; H20 1.47 0.81 6.47; C21 1.91 0.97 4.36; C22 2.07 2.48 4.29; H23 1.87 2.77 3.24; C24 1.12 3.26 5.20; H25 0.07 3.05 4.96; H26 1.30 3.03 6.26; H27 1.28 4.34 5.07; C28 3.53 2.84 4.60; H29 3.79 2.53 5.63; H30 3.69 3.92 4.52; H31 4.22 2.34 3.91; C32 2.22 0.16 3.23; H33 2.43 0.65 2.27; C34 2.35 -1.24 3.34; H35 2.55 -1.82 2.43; H(l) -2.60 -3.37 2.60; H(l) 4.73 -0.04 2.58; H(l) -0.53 2.52 2.56"}}, "notes": ["Ru(cymene)(tmm)* is bound differently on the clean face (C to 1 Ru (×3); H to 1 Ru), so the two faces' values are of unlike states.", "On the clean face, the saddle's mode hardly changes the reacting Ru–C distance, so it's mainly another motion, such as a turn, a slide or an approach to the slab.", "In RPBE the reactant lies above the free molecule at this structure, so barriers and rates from that state mean little there."], "run_times": ["a search for a fragment's layers with the learned potential PET-MAD (180 atoms): 4,801 s on 16 vCPUs (Intel Xeon).", "anneals by molecular dynamics, and relaxations with a learned potential, and not DFT (130 atoms): 103 s on one shared H100.", "relaxations with a learned potential, and not DFT (130 atoms): 1 s on one shared H100.", "rev-vdW-DF2 relaxation of a slab in our DFT code, 4 runs (130 atoms): 121 to 221 s each on 16 vCPUs (AMD EPYC).", "rev-vdW-DF2 single point on a slab in our DFT code, with a search for lower electronic states, 4 runs (130 to 165 atoms): 147 to 1,396 s each on 16 vCPUs (AMD EPYC, Intel Xeon).", "a search for a fragment's poses with the learned potential PET-MAD (135 atoms): 1,266 s on 16 vCPUs (AMD EPYC).", "a search for a step's saddles with the learned potential PET-MAD, 2 runs (135 to 165 atoms): 6,304 to 8,008 s each on 16 vCPUs (AMD EPYC).", "a search for a fragment's poses among spectators with the learned potential PET-MAD (165 atoms): 619 s on 16 vCPUs (AMD EPYC).", "rev-vdW-DF2 search for a saddle and its ends in our DFT code, with the learned potential PET-MAD choosing the steps (165 atoms): 17,822 s on 16 vCPUs (AMD EPYC).", "r²SCAN+rVV10 single point on a slab in our DFT code, with a search for lower electronic states, 2 runs (130 to 165 atoms): 849 to 932 s each on 16 vCPUs (Intel Xeon).", "optB88-vdW single point on a slab in our DFT code, with a search for lower electronic states, 2 runs (130 to 165 atoms): 178 to 502 s each on 16 vCPUs (Intel Xeon).", "RPBE single point on a slab in our DFT code, with a search for lower electronic states, 2 runs (130 to 165 atoms): 175 to 193 s each on 16 vCPUs (AMD EPYC, Intel Xeon).", "rev-vdW-DF2 force constants of an adsorbate by finite differences in our DFT code, 6 runs (165 atoms): 1,703 to 3,123 s each on 16 vCPUs (AMD EPYC, Intel Xeon)."]}